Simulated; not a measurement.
{"series": "Ions by the loss of O from AsO2X, in the gas", "what_changes": "the ligand X", "about": "These values are gathered from the members' own records, and the series may have further members that aren't given here. A pair of members is compared in the methods that have both. The methods disagree on it if two put it in opposite orders, each by more than any stated margin, and it's otherwise too close to tell if one is within that margin. Signs are counted likewise. A percentage is null where the mean size is within the margin. Agreement between methods doesn't show that they're right.", "quantities": [{"quantity": "the threshold at 0 K of dissociative attachment, with the electron on what is lost, in eV", "methods_and_checks": ["A threshold is the least energy that an electron has to bring for the parts at rest, with no barrier or resonance calculated, and a negative one means that the step gives out energy. Single points in PySCF, in a triple-zeta basis with diffuse functions (quadruple zeta for CCSD(T)), on ωB97X-D3(BJ) structures, with a shared spin–orbit shift and, unless the value is vertical, zero-point energy. A member may never have been made. Each ion has the lowest form that any start reached. Other isomers weren't searched for, and may lie lower. Thresholds of attachment aren't checked against measurements."], "members": [{"member": "e⁻ + AsO2H → As(O)H + O⁻ (X = H)", "ωB97M-V": 1.99, "PBE0-D3(BJ)": 2.18, "r²SCAN-D4": 2.28, "B2GP-PLYP-D3(BJ)": 2.21, "CCSD(T)": 2.27}, {"member": "e⁻ + AsO2F → AsOF + O⁻ (X = F)", "ωB97M-V": 1.01, "PBE0-D3(BJ)": 1.23, "r²SCAN-D4": 1.32, "B2GP-PLYP-D3(BJ)": 1.21, "CCSD(T)": 1.34}, {"member": "e⁻ + AsO2Cl → AsOCl + O⁻ (X = Cl)", "ωB97M-V": 1.19, "PBE0-D3(BJ)": 1.38, "r²SCAN-D4": 1.46, "B2GP-PLYP-D3(BJ)": 1.38, "CCSD(T)": 1.5}, {"member": "e⁻ + AsO2Br → AsOBr + O⁻ (X = Br)", "ωB97M-V": 1.25, "PBE0-D3(BJ)": 1.43, "r²SCAN-D4": 1.52, "B2GP-PLYP-D3(BJ)": 1.45, "CCSD(T)": 1.56}, {"member": "e⁻ + AsO2I → AsOI + O⁻ (X = I)", "ωB97M-V": 1.4, "PBE0-D3(BJ)": 1.55, "r²SCAN-D4": 1.63, "B2GP-PLYP-D3(BJ)": 1.59, "CCSD(T)": 1.69}, {"member": "e⁻ + AsO2(OH) → AsO(OH) + O⁻ (X = OH, hydroxo)", "ωB97M-V": 1.24, "PBE0-D3(BJ)": 1.44, "r²SCAN-D4": 1.51, "B2GP-PLYP-D3(BJ)": 1.43, "CCSD(T)": 1.57}], "agreement": {"margin": 0.05, "all methods": {"on_each_member's_sign": {"agree": 6, "disagree": 0}, "on_each_pair's_order": {"agree": 12, "disagree": 0, "too_close_to_tell": 3}}, "PBE0-D3(BJ) against ωB97M-V": {"on_each_member's_sign": {"agree": 6, "disagree": 0}, "on_each_pair's_order": {"agree": 12, "disagree": 0, "too_close_to_tell": 3}, "mean_difference": 0.188, "mean_absolute_difference_as_percent_of_the_mean_size": 14.0, "mean_absolute_difference_in_changes_between_members_as_percent_of_their_mean_size": 7.4}, "r²SCAN-D4 against ωB97M-V": {"on_each_member's_sign": {"agree": 6, "disagree": 0}, "on_each_pair's_order": {"agree": 13, "disagree": 0, "too_close_to_tell": 2}, "mean_difference": 0.273, "mean_absolute_difference_as_percent_of_the_mean_size": 20.3, "mean_absolute_difference_in_changes_between_members_as_percent_of_their_mean_size": 8.3}, "B2GP-PLYP-D3(BJ) against ωB97M-V": {"on_each_member's_sign": {"agree": 6, "disagree": 0}, "on_each_pair's_order": {"agree": 13, "disagree": 0, "too_close_to_tell": 2}, "mean_difference": 0.198, "mean_absolute_difference_as_percent_of_the_mean_size": 14.7, "mean_absolute_difference_in_changes_between_members_as_percent_of_their_mean_size": 3.4}, "CCSD(T) against ωB97M-V": {"on_each_member's_sign": {"agree": 6, "disagree": 0}, "on_each_pair's_order": {"agree": 13, "disagree": 0, "too_close_to_tell": 2}, "mean_difference": 0.308, "mean_absolute_difference_as_percent_of_the_mean_size": 22.9, "mean_absolute_difference_in_changes_between_members_as_percent_of_their_mean_size": 6.7}}}, {"quantity": "the threshold at 0 K of dissociative ionisation, in eV", "methods_and_checks": ["A threshold is the least energy that an electron has to bring for the parts at rest, with no barrier or resonance calculated, and a negative one means that the step gives out energy. Single points in PySCF, in a triple-zeta basis with diffuse functions (quadruple zeta for CCSD(T)), on ωB97X-D3(BJ) structures, with a shared spin–orbit shift and, unless the value is vertical, zero-point energy. A member may never have been made. Each ion has the lowest form that any start reached. Other isomers weren't searched for, and may lie lower. The check that follows covers only the members that are marked as within it. On 16 measured thresholds of dissociative ionisation (of halomethanes, three hydrides and three carbonyls), ωB97M-V is off by a mean of 0.25 eV (2.1%), which passes the limit of 3% that was set beforehand, as do its trends."], "members": [{"member": "e⁻ + AsO2H → As(O)H⁺ (rearranged) + O + 2 e⁻ (X = H)", "note": "As(O)H⁺ has 1 stretched or broken As–H bond (2.35 Å) and 1 new O–H contact at a bonding distance (0.98 Å). So this value isn't comparable with an intact ion's. ωB97M-V is 0.45 eV from CCSD(T) for this value, so the main value is unsure.", "ωB97M-V": 11.49, "PBE0-D3(BJ)": 11.65, "r²SCAN-D4": 12.02, "B2GP-PLYP-D3(BJ)": 11.77, "CCSD(T)": 11.95}, {"member": "e⁻ + AsO2F → AsOF⁺ + O + 2 e⁻ (X = F)", "note": "ωB97M-V is 0.48 eV from CCSD(T) for this value, so the main value is unsure.", "ωB97M-V": 13.72, "PBE0-D3(BJ)": 13.78, "r²SCAN-D4": 14.02, "B2GP-PLYP-D3(BJ)": 14.02, "CCSD(T)": 14.19}, {"member": "e⁻ + AsO2Cl → AsOCl⁺ + O + 2 e⁻ (X = Cl)", "note": "ωB97M-V is 0.44 eV from CCSD(T) for this value, so the main value is unsure.", "ωB97M-V": 13.32, "PBE0-D3(BJ)": 13.34, "r²SCAN-D4": 13.56, "B2GP-PLYP-D3(BJ)": 13.64, "CCSD(T)": 13.76}, {"member": "e⁻ + AsO2Br → AsOBr⁺ + O + 2 e⁻ (X = Br)", "note": "ωB97M-V is 0.39 eV from CCSD(T) for this value, so the main value is unsure.", "ωB97M-V": 13.13, "PBE0-D3(BJ)": 13.12, "r²SCAN-D4": 13.32, "B2GP-PLYP-D3(BJ)": 13.45, "CCSD(T)": 13.52}, {"member": "e⁻ + AsO2I → AsOI⁺ + O + 2 e⁻ (X = I)", "ωB97M-V": 12.29, "PBE0-D3(BJ)": 12.47, "r²SCAN-D4": 12.69, "B2GP-PLYP-D3(BJ)": 12.41, "CCSD(T)": 12.57}, {"member": "e⁻ + AsO2(OH) → AsO(OH)⁺ + O + 2 e⁻ (X = OH, hydroxo)", "note": "ωB97M-V is 0.45 eV from CCSD(T) for this value, so the main value is unsure.", "ωB97M-V": 13.19, "PBE0-D3(BJ)": 13.22, "r²SCAN-D4": 13.43, "B2GP-PLYP-D3(BJ)": 13.47, "CCSD(T)": 13.64}], "agreement": {"margin": 0.05, "all methods": {"on_each_member's_sign": {"agree": 6, "disagree": 0}, "on_each_pair's_order": {"agree": 14, "disagree": 0, "too_close_to_tell": 1}}, "PBE0-D3(BJ) against ωB97M-V": {"on_each_member's_sign": {"agree": 6, "disagree": 0}, "on_each_pair's_order": {"agree": 15, "disagree": 0}, "mean_difference": 0.0733, "mean_absolute_difference_as_percent_of_the_mean_size": 0.6, "mean_absolute_difference_in_changes_between_members_as_percent_of_their_mean_size": 9.8}, "r²SCAN-D4 against ωB97M-V": {"on_each_member's_sign": {"agree": 6, "disagree": 0}, "on_each_pair's_order": {"agree": 15, "disagree": 0}, "mean_difference": 0.317, "mean_absolute_difference_as_percent_of_the_mean_size": 2.5, "mean_absolute_difference_in_changes_between_members_as_percent_of_their_mean_size": 15.7}, "B2GP-PLYP-D3(BJ) against ωB97M-V": {"on_each_member's_sign": {"agree": 6, "disagree": 0}, "on_each_pair's_order": {"agree": 14, "disagree": 0, "too_close_to_tell": 1}, "mean_difference": 0.27, "mean_absolute_difference_as_percent_of_the_mean_size": 2.1, "mean_absolute_difference_in_changes_between_members_as_percent_of_their_mean_size": 8.0}, "CCSD(T) against ωB97M-V": {"on_each_member's_sign": {"agree": 6, "disagree": 0}, "on_each_pair's_order": {"agree": 15, "disagree": 0}, "mean_difference": 0.415, "mean_absolute_difference_as_percent_of_the_mean_size": 3.2, "mean_absolute_difference_in_changes_between_members_as_percent_of_their_mean_size": 8.2}}}, {"quantity": "the threshold at 0 K of dissociative attachment, with the electron on what remains, in eV", "methods_and_checks": ["A threshold is the least energy that an electron has to bring for the parts at rest, with no barrier or resonance calculated, and a negative one means that the step gives out energy. Single points in PySCF, in a triple-zeta basis with diffuse functions (quadruple zeta for CCSD(T)), on ωB97X-D3(BJ) structures, with a shared spin–orbit shift and, unless the value is vertical, zero-point energy. A member may never have been made. Each ion has the lowest form that any start reached. Other isomers weren't searched for, and may lie lower. Thresholds of attachment aren't checked against measurements."], "members": [{"member": "e⁻ + AsO2H → As(O)H⁻ + O (X = H)", "ωB97M-V": 2.14, "PBE0-D3(BJ)": 2.11, "r²SCAN-D4": 2.29, "B2GP-PLYP-D3(BJ)": 2.32, "CCSD(T)": 2.42}, {"member": "e⁻ + AsO2F → AsOF⁻ + O (X = F)", "ωB97M-V": 1.19, "PBE0-D3(BJ)": 1.2, "r²SCAN-D4": 1.41, "B2GP-PLYP-D3(BJ)": 1.33, "CCSD(T)": 1.51}, {"member": "e⁻ + AsO2Cl → AsOCl⁻ + O (X = Cl)", "ωB97M-V": 0.95, "PBE0-D3(BJ)": 0.97, "r²SCAN-D4": 1.17, "B2GP-PLYP-D3(BJ)": 1.09, "CCSD(T)": 1.25}, {"member": "e⁻ + AsO2Br → AsOBr⁻ + O (X = Br)", "ωB97M-V": 0.9, "PBE0-D3(BJ)": 0.92, "r²SCAN-D4": 1.12, "B2GP-PLYP-D3(BJ)": 1.05, "CCSD(T)": 1.18}, {"member": "e⁻ + AsO2I → AsOI⁻ + O (X = I)", "ωB97M-V": 0.86, "PBE0-D3(BJ)": 0.89, "r²SCAN-D4": 1.1, "B2GP-PLYP-D3(BJ)": 1.05, "CCSD(T)": 1.17}, {"member": "e⁻ + AsO2(OH) → AsO(OH)⁻ + O (X = OH, hydroxo)", "ωB97M-V": 1.81, "PBE0-D3(BJ)": 1.82, "r²SCAN-D4": 2.01, "B2GP-PLYP-D3(BJ)": 1.94, "CCSD(T)": 2.1}], "agreement": {"margin": 0.05, "all methods": {"on_each_member's_sign": {"agree": 6, "disagree": 0}, "on_each_pair's_order": {"agree": 12, "disagree": 0, "too_close_to_tell": 3}}, "PBE0-D3(BJ) against ωB97M-V": {"on_each_member's_sign": {"agree": 6, "disagree": 0}, "on_each_pair's_order": {"agree": 13, "disagree": 0, "too_close_to_tell": 2}, "mean_difference": 0.01, "mean_absolute_difference_as_percent_of_the_mean_size": 1.5, "mean_absolute_difference_in_changes_between_members_as_percent_of_their_mean_size": 3.6}, "r²SCAN-D4 against ωB97M-V": {"on_each_member's_sign": {"agree": 6, "disagree": 0}, "on_each_pair's_order": {"agree": 13, "disagree": 0, "too_close_to_tell": 2}, "mean_difference": 0.208, "mean_absolute_difference_as_percent_of_the_mean_size": 15.9, "mean_absolute_difference_in_changes_between_members_as_percent_of_their_mean_size": 5.4}, "B2GP-PLYP-D3(BJ) against ωB97M-V": {"on_each_member's_sign": {"agree": 6, "disagree": 0}, "on_each_pair's_order": {"agree": 12, "disagree": 0, "too_close_to_tell": 3}, "mean_difference": 0.155, "mean_absolute_difference_as_percent_of_the_mean_size": 11.8, "mean_absolute_difference_in_changes_between_members_as_percent_of_their_mean_size": 4.6}, "CCSD(T) against ωB97M-V": {"on_each_member's_sign": {"agree": 6, "disagree": 0}, "on_each_pair's_order": {"agree": 13, "disagree": 0, "too_close_to_tell": 2}, "mean_difference": 0.297, "mean_absolute_difference_as_percent_of_the_mean_size": 22.7, "mean_absolute_difference_in_changes_between_members_as_percent_of_their_mean_size": 3.2}}}]}